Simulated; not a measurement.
{"formula": "KNaCaMg5Si8O22F2", "space_group": "C2", "property": "relaxed structure and formation energy", "method": {"name": "r²SCAN", "program": "dft", "known_error": "On oxides and halides in our tests, it missed measured formation enthalpies by 0.07 eV per atom and volumes by 1% on average. Its competing phases and elements may have used any of our builds. Put on one zero, their energies agreed within 0.13 meV per atom in nine of ten, but about one magnetic run in fifty ended in another state."}, "notes": ["A learned potential took the relaxation's first steps, and DFT finished it. No distortion of lower symmetry was looked for, except any that an order of spins or orbitals brings, so the crystal may be unstable against one.", "The hull is built from a list of measured and predicted phases of these elements, in the same method. Most of those were relaxed by a learned potential and then loosely by DFT, which in a few left the potential's cell as it was.", "A label such as Mg1 counts that element's sites, in the structure's order.", "The gap in r²SCAN is typically 20 to 30% too narrow, by our tests."], "values": {"formation_energy_eV_per_atom": -3.116, "energy_above_hull_meV_per_atom": 0, "cohesive_energy_eV_per_atom": 5.97, "band_gap_eV": 5.58, "gap_is_direct": true, "least_direct_gap_eV": 5.58, "density_g_per_cm3": 3.05, "volume_Å3_per_atom": 11.41, "magnetic_order": "none", "dimensions_of_bonding": 3, "is_polar": true, "nearest_neighbours_Å": {"Si–O": 1.58, "Mg–O": 1.99, "Mg–F": 2.02, "Ca–O": 2.35, "Na–O": 2.42, "K–O": 2.59}, "neighbours": {"K": "10 O at 2.59 to 3.16 Å [2 more O at 3.61 Å]", "Na": "8 O (4 at 2.42, 2 at 2.65 and 2 at 2.87 Å)", "Ca": "8 O at 2.35 to 2.77 Å", "Mg1 and Mg3": "6 O at 1.99 to 2.20 Å [MgO₆ octahedron, uneven bonds, angles 77 to 103°]", "Mg2": "2 F at 2.02 Å and 4 O (2 at 2.05 and 2 at 2.06 Å) [MgF₂O₄ octahedron, angles 83 to 97°]", "Mg4 and Mg5": "4 O at 2.01 to 2.06 Å and 2 F at 2.06 to 2.09 Å [MgO₄F₂ octahedron, angles 77 to 97°]", "Si1, Si2, Si3 and Si4": "4 O at 1.58 to 1.69 Å [SiO₄ tetrahedron, angles 102 to 122°]", "O1 and O2": "1 Si at 1.60 to 1.61 Å and 3 Mg at 2.05 to 2.20 Å", "O3": "1 Si at 1.63 Å, 2 Mg at 2.05 and 2.09 Å and 1 Ca at 2.39 Å", "O4": "1 Si at 1.60 Å, 2 Mg at 2.01 and 2.09 Å and 1 Na at 2.42 Å", "O5": "1 Si at 1.59 Å, 1 Mg at 2.01 Å and 1 Ca at 2.35 Å", "O6": "1 Si at 1.58 Å, 1 Mg at 1.99 Å and 1 Na at 2.42 Å", "O7 and O8": "2 Si at 1.63 to 1.69 Å (134 to 135° apart), 1 Ca at 2.57 to 2.77 Å and 1 K at 2.99 to 3.16 Å", "O9 and O10": "2 Si at 1.62 to 1.67 Å (136 to 138° apart), 1 Na at 2.65 to 2.87 Å and 1 K at 2.88 to 3.08 Å", "O11": "2 Si at 1.63 and 1.64 Å (139° apart) and 1 K at 2.59 Å", "F": "3 Mg (1 at 2.02, 1 at 2.06 and 1 at 2.09 Å)"}, "shortest_distances_of_other_pairs_Å": {"Si–Si": 3.05, "Mg–Mg": 3.07, "Na–Mg": 3.13, "Na–Si": 3.14, "Ca–Si": 3.14, "Mg–Si": 3.19, "Ca–Mg": 3.2, "K–Si": 3.4}, "lowest_mixture_of_other_formulas": [{"formula": "KNaMg2Si4O10F2", "space_group": "C2/m", "share_of_atoms": 0.5, "formation_energy_eV_per_atom": -3.083, "structure_is_from": "the Materials Project"}, {"formula": "MgSiO3", "space_group": "P2_1/c", "share_of_atoms": 0.25, "formation_energy_eV_per_atom": -3.069, "structure_is_from": "the Materials Project"}, {"formula": "CaMgSi2O6", "space_group": "C2/c", "share_of_atoms": 0.25, "formation_energy_eV_per_atom": -3.194, "structure_is_from": "the Materials Project"}], "energy_above_that_mixture_meV_per_atom": -9}, "structure": {"cell": {"a": 9.989, "b": 17.953, "c": 5.267, "beta": 104.95}, "sites": [["K", "2a", 0, 0, 0], ["Na", "2b", 0, 0.2218, 0.5], ["Ca", "2b", 0, 0.7745, 0.5], ["Mg", "2a", 0, 0.3155, 0], ["Mg", "2a", 0, 0.4959, 0], ["Mg", "2a", 0, 0.6735, 0], ["Mg", "2b", 0, 0.4058, 0.5], ["Mg", "2b", 0, 0.5852, 0.5], ["Si", "4c", 0.2151, 0.1689, 0.1966], ["Si", "4c", 0.2149, 0.8248, 0.192], ["Si", "4c", 0.2242, 0.082, 0.6987], ["Si", "4c", 0.2242, 0.9116, 0.6978], ["O", "4c", 0.1094, 0.5819, 0.2186], ["O", "4c", 0.1103, 0.4113, 0.2202], ["O", "4c", 0.1164, 0.6673, 0.7231], ["O", "4c", 0.1197, 0.3291, 0.7308], ["O", "4c", 0.1344, 0.7488, 0.2031], ["O", "4c", 0.1437, 0.2469, 0.2041], ["O", "4c", 0.1531, 0.8649, 0.8969], ["O", "4c", 0.1567, 0.8786, 0.4039], ["O", "4c", 0.1585, 0.1267, 0.9068], ["O", "4c", 0.1607, 0.1133, 0.4038], ["O", "4c", 0.1662, 0.9966, 0.6951], ["F", "4c", 0.1012, 0.4967, 0.7139]], "relaxed_in": "r²SCAN", "before_relaxation": {"source": "a calculated one from the Materials Project", "space_group": "P1", "cell": {"a": 5.32, "b": 10.104, "c": 10.394, "alpha": 60.93, "beta": 82.94, "gamma": 75.36}, "sites": [["K", "1a", 0, 0, 0], ["Na", "1a", 0.5251, 0.2095, 0.5544], ["Ca", "1a", 0.5251, 0.7625, 0.4482], ["Mg", "1a", 0.0252, 0.3045, 0.3648], ["Mg", "1a", 0.0249, 0.4863, 0.0021], ["Mg", "1a", 0.0251, 0.6637, 0.6466], ["Mg", "1a", 0.5249, 0.3955, 0.1835], ["Mg", "1a", 0.5248, 0.5753, 0.8241], ["Si", "1a", 0.2204, 0.5983, 0.3445], ["Si", "1a", 0.2214, 0.9437, 0.6582], ["Si", "1a", 0.3241, 0.127, 0.1708], ["Si", "1a", 0.3251, 0.2959, 0.8311], ["Si", "1a", 0.7251, 0.8469, 0.8313], ["Si", "1a", 0.7261, 0.6763, 0.1706], ["Si", "1a", 0.8288, 0.3724, 0.6578], ["Si", "1a", 0.8297, 0.031, 0.345], ["O", "1a", 0.1166, 0.2733, 0.7433], ["O", "1a", 0.122, 0.0108, 0.2625], ["O", "1a", 0.2258, 0.0941, 0.5039], ["O", "1a", 0.2279, 0.6046, 0.4955], ["O", "1a", 0.244, 0.2913, 0.1714], ["O", "1a", 0.2435, 0.4619, 0.8305], ["O", "1a", 0.2962, 0.4372, 0.3369], ["O", "1a", 0.3005, 0.7741, 0.6606], ["O", "1a", 0.3302, 0.1522, 0.0016], ["O", "1a", 0.4322, 0.9424, 0.7674], ["O", "1a", 0.435, 0.7094, 0.2392], ["O", "1a", 0.6159, 0.0254, 0.2388], ["O", "1a", 0.6187, 0.2637, 0.7678], ["O", "1a", 0.7215, 0.82, 0.0016], ["O", "1a", 0.7494, 0.5392, 0.6607], ["O", "1a", 0.7537, 0.1998, 0.3368], ["O", "1a", 0.8061, 0.5112, 0.1714], ["O", "1a", 0.8066, 0.6813, 0.8306], ["O", "1a", 0.822, 0.8735, 0.4955], ["O", "1a", 0.8241, 0.3756, 0.5039], ["O", "1a", 0.9277, 0.7005, 0.2628], ["O", "1a", 0.9331, 0.9575, 0.7431], ["F", "1a", 0.3122, 0.5855, 0.0012], ["F", "1a", 0.7386, 0.3864, 0.0011]]}}, "notes_on_the_results": {"notes": ["The crystal's relaxation began in space group P1 with 40 atoms in the primitive cell, and ended within 0.03 Å of the higher symmetry of space group C2.", "Through its 8 O, Na shares edges with 3 Mg and 4 Si, and corners with 4 Si. Through its 8 O, Ca shares edges with 3 Mg and 4 Si, and corners with 4 Si. Through its 4 to 6 O and 0 to 2 F, each Mg shares edges with 0 to 2 Na, 0 to 2 Ca and 3 to 6 Mg, and corners with 4 to 6 Si. Through its 4 O, each Si shares edges with 0 to 1 Na and 0 to 1 Ca, and corners with 0 to 1 Na, 0 to 1 Ca, 3 Mg and 2 to 3 Si (Si–O–Si 134 to 139°). That count leaves out K.", "The formation energy is relative to bcc K, bcc Na, fcc Ca, hcp Mg, diamond Si, O₂ molecules and F₂ molecules.", "Another structure of this formula, one from the Materials Project in space group P1, is level with the crystal, and has nearly the same volume.", "No moments survive from a start with parallel spins.", "The band gap is direct, at Γ."]}, "run_times": {"relaxation_and_ground_state": ["The learned potential PET-MAD, first guess at the structure, which DFT may not use (40 atoms): 16 s on 4 vCPUs (Intel Xeon).", "r²SCAN single point (40 atoms, 36 k-points, spin-polarised): 29 s on 16 vCPUs (Intel Xeon).", "r²SCAN relaxation, 2 runs (40 atoms): 39 s (36 k-points, 7 steps) and 49 s (108 k-points, 2 steps) on 16 vCPUs (Intel Xeon).", "r²SCAN single point with band energies, 2 runs (40 atoms, 36 k-points): 32 s (bands at 7 k-points) and 61 s (bands at 68 k-points) on 16 vCPUs (Intel Xeon).", "Together these used 57 vCPU-minutes."]}}